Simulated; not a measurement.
{"title": "HBr breaking the last Si–O back bond of (*O)SiF₃, on amorphous SiO₂ with 4.1 OH per nm² (after 2 HF), at site 1", "sort": "cleavage of the last back bond", "process": "chemical etching, by neutral molecules or atoms in a vacuum, with no ions, light or solvent", "equation": "(*O)SiF₃ + HBr(g) → *OH + SiBrF₃(g)", "notation": "A star marks an atom that is bound to the rest of the solid, a dot a dangling bond, and (g) one molecule or atom in the gas.", "surface": "amorphous SiO₂ with 4.1 OH per nm². On the reacting Si atom, F took the place of OH. The surface had already been through (*O)₃SiF + HF(g) → (*O)₂SiF₂ + *OH. Then came (*O)₂SiF₂ + HF(g) → (*O)SiF₃ + *OH. Each earlier step gave the lowest such product that a search found, whatever its barrier. The values are those of this slab's site 1 alone, and a glass's other sites can differ widely, even with the same formula.", "molecules": ["HBr, hydrogen bromide"], "series": [{"series": "A molecule breaks one of a surface atom's bonds (the proton's relay: none; the surface: amorphous SiO₂ with 4.1 OH per nm²; the site: 1; the bond: to *O (a back bond); the atom's end groups: F₃; the atom's bonds to the solid: 1; the earlier steps: 2 × HF)", "what_changes": "the etchant", "here": "HBr"}, {"series": "A molecule breaks one of a surface atom's bonds (the etchant: HBr; the proton's relay: none; the atom's end groups: F₃; the atom's bonds to the solid: 1; the earlier steps: 2 × HF; the kind of bond: one to the solid)", "what_changes": "the surface and its site", "here": "amorphous SiO₂ with 4.1 OH per nm²; site 1; (*O)SiF₃; bond to *O (a back bond)"}, {"series": "A molecule breaks one of a surface atom's bonds (the etchant: HBr; the proton's relay: none; the surface: amorphous SiO₂ with 4.1 OH per nm²; the site: 1; the atom's end groups at first: F; the kind of bond: one to the solid; the earlier steps' gas: HF)", "what_changes": "the number of earlier steps on that atom", "here": "2, (*O)SiF₃, bond to *O (a back bond)"}], "method": {"slab": "The slab was cut from a glass that the learned potential PET-MAD-S 1.6 quenched from the melt, and that r²SCAN+rVV10 relaxed to zero stress. Its lower part is held, and the cut bonds there are capped with H or OH. That potential chose which silanols to condense, and annealed the top, and r²SCAN+rVV10 then chose among several forms. For this record DFT relaxed all but the 34 held atoms of the slab's 104 (Si₂₉H₁₃O₅₉F₃), in a periodic cell of 12.05 by 12.04 Å at 91° (1.45 nm²) that is 27.5 Å high. The cell's sides and the held atoms' places were set beforehand, with our DFT code, another plane-wave PAW code.", "dft": "Plane-wave PAW DFT in VASP 6.6.1, with a cutoff of 500 eV, the Γ point alone, Gaussian smearing of 0.01 eV and a dipole correction. Each gas is one molecule in a box, at the same cutoff. The PAW datasets are VASP's Br_GW, F_GW_new, H_GW, O_GW_new and Si, whose projectors are applied in real space on slabs. Structures were converged on r²SCAN+rVV10's own forces, to 0.03 eV/Å unless a doubt says otherwise, by our optimiser, in which a learned potential only chooses the next point. Each energy is then a single point from a fresh start, with its total moment held at a whole number. Where a closed shell on a slab had orbitals that polarise easily, or a narrow gap, a start with opposed moments was tried too, and a triplet if that won, if the gap was narrow or, in r²SCAN+rVV10, if one atom had filled and empty levels close together. A molecule with a small gap was tried at other total moments. Other methods began from r²SCAN+rVV10's moments, and on a slab kept an open shell's total. The lowest state is given, and that search can miss a lower one. The values in HSE06-D3(BJ), rev-vdW-DF2 and RPBE are such single points on r²SCAN+rVV10's structures, and not those methods' own minima or saddles. RPBE has no dispersion term, so can put a state that dispersion binds, as it does a large adsorbed molecule, far too high. Short launches in RPBE start each run, seed its spins, and print the charges of r²SCAN+rVV10's orbitals, which they then hold still. Their energies and forces, of which VASP can warn, aren't used. HSE06's exact exchange is on VASP's coarser grid (PRECFOCK = Fast), which by an estimate puts about 1% of such cases off by 0.02 to 0.05 eV, or over 10% of a small value.", "search": "Paths were searched with the potential PET-MAD (PET-MAD-S 1.6, learned from r²SCAN without spin), with D3(BJ) added. From 1 choice of reacting atoms it relaxed 196 poses with the bonds half made, tried to climb from 6 of them to saddles, and drove the bonds from 16 other starts, and found 20 paths, repeats included. 7 of the lowest paths were then tried in DFT. The record gives one that runs downhill from the gas if there is one, and otherwise the lowest, preferring those without side reactions. Each saddle has a negative curvature in DFT, and was followed down on both sides. A lower path, or another reaction altogether, may exist. Any barrier between the gas and the path's start wasn't searched for in DFT. Beside those counts, a second search from 22 new starts, with another learned potential, offered DFT one further path. The lowest product was also sought by a second search, from new starts.", "clusters": "A value “on a cluster” is the slab's in HSE06-D3(BJ), plus the named method's less HSE06-D3(BJ)'s on H4BrF3OSi2, which is cut from each structure around the reacting atoms, with H on its 3 cut bonds. A gas is its own cluster. Those runs are PySCF's, all-electron and scalar-relativistic (X2C), with density fitting and no counterpoise correction. The functionals are in x2c-TZVPPall with added diffuse functions, and the VV10 and rVV10 terms are evaluated on densities that were converged without them. CCSD(T) is on restricted Hartree–Fock orbitals in x2c-TZVPPall, with a frozen core, and without the empty natural orbitals that MP2 and HSE06 hardly fill. MP2 adds those orbitals and the step to x2c-QZVPPall with diffuse functions, without extrapolating. Whatever the cluster leaves out, such as most of a molecule's binding by dispersion, stays the hybrid's. As a test of the cut, the change from r²SCAN+rVV10 to HSE06-D3(BJ) in the barrier differs by 0.02 eV between cluster and slab, or 1% of that value. In six steps of deposition, ωB97M-V's values on a cluster lay a mean 0.07 eV (6%) from its values on the whole slab in our DFT code, mostly binding more, and 0.19 eV (25%) for one adsorption.", "zero_point_terms": "They are harmonic, from the vibrations of 8 atoms at and around the reacting bonds, with all the others held. DFT's are from central differences of 0.03 Å, which soften the turning of an X–H, so that a free H₂'s or HF's reads up to about 200i cm⁻¹. "}, "known_errors": ["Where 17 saddles from the same search were set against experiments, mostly for small molecules on silicon and metals, r²SCAN+rVV10's energy from the gas was off by 0.38 eV on average (70% of their mean size), and too low in 16. Against seven measured activation energies of eliminations from silanes, halodisilanes and germanes in the gas, r²SCAN+rVV10 with zero-point terms was off by 0.18 eV on average (8%), and missed our mark on the changes between like reactions (0.28 eV off, or about 100% of their mean size). On those molecules ωB97M-V (7%) and CCSD(T) (5%) met our marks. The highest step of one atom's removal didn't predict the measured activation energies of eight whole etches of Si and SiO₂, and missed our mark. Three of those, all by halogens or their atoms, had a stage for which no path to a stable product was found, and the other five were off by 0.8 eV on average (about 80%). These checks, and any counts of repeated searches, are from calculations in our DFT code, another code. The quickest 26 of 28 steps that were searched afresh in both codes had the same sort of outcome, though in one a search found only a part of the path. Their r²SCAN+rVV10 barriers and other energies differed by a mean 0.018 eV (under 2%), and by at most 0.05 eV but for two reaction energies (0.13 and 0.28 eV), whose searches probably found different products. The other 2 weren't compared.", "In a random 44 steps with a whole barrier, a harder search from another seed moved that by a mean 0.04 eV (3%), and lowered no highest saddle by over 0.05 eV, but in two it found only a barrier 0.3 or 0.5 eV (5 or 48%) higher. Of eight with a partial or stray path, it lowered one by 1.05 eV (75% of those barriers' mean). Of 11 with no barrier, it gave a saddle in one. ", "Energies are electronic ones, extrapolated to no smearing, with no zero-point, thermal or entropy terms and no spin–orbit coupling. They hold for this slab and coverage, and the slab's size wasn't varied for this case.", "A surface that earlier steps prepared may not be in its lowest form. "], "doubts": ["This is one patch of 1.5 nm² of one glass, whose sites differ from each other and from other patches'. It has strained small rings, and hollows about 5 Å deep.", "Some of these results are doubtful; see the notes after them."], "reacting_bonds": {"mechanism_searched": "The reacting Si atom gains Br, and the O atom from which it parts gains H.", "site_and_mechanism": "directly", "bonds_to_form": ["Si74–Br105", "O78–H106"], "bonds_to_break": ["Br105–H106", "Si74–O78"]}, "outcome": "One saddle was found on the path.", "values": [{"quantity": "barrier", "definition": "The energy of the saddle less that of the path's start.", "eV": {"r²SCAN+rVV10": 1.24, "CCSD(T) on a cluster": 1.46, "HSE06-D3(BJ)": 1.26, "rev-vdW-DF2": 1.18, "RPBE": 1.22, "ωB97M-V on a cluster": 1.34}, "agreement": "The slab's 3 methods with dispersion span 0.08 eV, or 6% of r²SCAN+rVV10's value.", "zero_point_term_to_add_eV": {"r²SCAN+rVV10": 0.04}}, {"quantity": "saddle's energy from the gas", "definition": "The energy of the saddle less that of the reactants apart. It's negative where the saddle lies below the gas's level.", "eV": {"r²SCAN+rVV10": 0.85, "CCSD(T) on a cluster": 1.07, "HSE06-D3(BJ)": 0.85, "rev-vdW-DF2": 0.82, "RPBE": 1.22, "ωB97M-V on a cluster": 0.94}, "agreement": "The slab's 3 methods with dispersion agree on the sign, and span 0.03 eV, or 4% of r²SCAN+rVV10's value. RPBE, without dispersion, has the same sign as r²SCAN+rVV10.", "zero_point_term_to_add_eV": {"r²SCAN+rVV10": 0.08}}, {"quantity": "reverse barrier", "definition": "The energy of the saddle less that of the path's end.", "eV": {"r²SCAN+rVV10": 0.67, "CCSD(T) on a cluster": 0.83, "HSE06-D3(BJ)": 0.73, "rev-vdW-DF2": 0.68, "RPBE": 1.04, "ωB97M-V on a cluster": 0.79}, "agreement": "The slab's 3 methods with dispersion span 0.06 eV, or 9% of r²SCAN+rVV10's value.", "zero_point_term_to_add_eV": {"r²SCAN+rVV10": -0.05}}, {"quantity": "adsorption energy", "definition": "The energy of the path's start less that of the reactants apart. It's negative where the gas binds, before it reacts. Only places near the reacting sites were searched.", "eV": {"r²SCAN+rVV10": -0.39, "CCSD(T) on a cluster": -0.39, "HSE06-D3(BJ)": -0.41, "rev-vdW-DF2": -0.36, "RPBE": 0.01, "ωB97M-V on a cluster": -0.4}, "agreement": "The slab's 3 methods with dispersion agree on the sign, and span 0.05 eV, or 13% of r²SCAN+rVV10's value.", "zero_point_term_to_add_eV": {"r²SCAN+rVV10": 0.04}}, {"quantity": "reaction energy", "definition": "The energy of the products apart less that of the reactants apart. It's negative where the step releases energy. The surface after was relaxed from this path's end, and may not be in its lowest form.", "eV": {"r²SCAN+rVV10": 0.61, "CCSD(T) on a cluster": 0.66, "HSE06-D3(BJ)": 0.54, "rev-vdW-DF2": 0.5, "RPBE": 0.13, "ωB97M-V on a cluster": 0.6}, "agreement": "The slab's 3 methods with dispersion agree on the sign, and span 0.11 eV, or 18% of r²SCAN+rVV10's value. RPBE, without dispersion, has the same sign as r²SCAN+rVV10.", "zero_point_term_to_add_eV": {"r²SCAN+rVV10": 0.11}}, {"quantity": "reaction energy to the lowest product found", "definition": "The same equation's energy, to the lowest product of a separate search over sites and conformers, which a learned potential proposed and DFT relaxed. No path to that product was calculated. This case's series take this value. Its route or site: directly. In it O78 is bonded to H106 and Si71; H106 is bonded to O78.", "eV": {"r²SCAN+rVV10": 0.44, "HSE06-D3(BJ)": 0.39, "rev-vdW-DF2": 0.32, "RPBE": 0.04}, "agreement": "The slab's 3 methods with dispersion agree on the sign, and span 0.12 eV, or 27% of r²SCAN+rVV10's value. RPBE, without dispersion, has the same sign as r²SCAN+rVV10."}, {"quantity": "reaction energy before anything leaves", "definition": "The energy of the path's end less that of the reactants apart.", "eV": {"r²SCAN+rVV10": 0.18, "CCSD(T) on a cluster": 0.24, "HSE06-D3(BJ)": 0.12, "rev-vdW-DF2": 0.14, "RPBE": 0.19, "ωB97M-V on a cluster": 0.15}, "agreement": "The slab's 3 methods with dispersion agree on the sign, and span 0.06 eV, or 33% of r²SCAN+rVV10's value. RPBE, without dispersion, has the same sign as r²SCAN+rVV10.", "zero_point_term_to_add_eV": {"r²SCAN+rVV10": 0.13}}, {"quantity": "desorption energy of what leaves", "definition": "The energy of the products apart less that of the path's end. It includes the surface's relaxation afterwards, and no barrier to it was searched for. In r²SCAN+rVV10 its surface after the step lies 0.17 eV above the lowest product found, so a better way to the gas may need up to that much less.", "eV": {"r²SCAN+rVV10": 0.43, "CCSD(T) on a cluster": 0.42, "HSE06-D3(BJ)": 0.42, "rev-vdW-DF2": 0.36, "RPBE": -0.06, "ωB97M-V on a cluster": 0.44}, "agreement": "The slab's 3 methods with dispersion agree on the sign, and span 0.07 eV, or 16% of r²SCAN+rVV10's value. RPBE, without dispersion, has the opposite sign to r²SCAN+rVV10.", "zero_point_term_to_add_eV": {"r²SCAN+rVV10": -0.02}}], "rate_constants": {"about": "log₁₀ of rates in s⁻¹ over one saddle at one site, by harmonic transition-state theory. Each takes its method's energies, and r²SCAN+rVV10's quantum vibrations of the atoms that the zero-point terms cover, with those under 50 cm⁻¹ raised to that. The spread is that of the methods with dispersion. It isn't the whole error, since tunnelling, other paths, anharmonic motion and the other atoms' entropy are left out. None is given where a barrier is too low for the theory, or from a molecule that the method binds by under 3kT. They haven't been checked against measurements, and aren't rates of growth or etching.", "tables": [{"of": "From the gas over the saddle. It's for a free site and an ideal gas at 1 Torr, and holds while adsorbed molecules mostly desorb again. None is given where they would mostly fill the site.", "rates": [{"celsius": 25, "log10_per_second": {"r²SCAN+rVV10": -13.6, "CCSD(T) on a cluster": -17.4, "HSE06-D3(BJ)": -13.7, "rev-vdW-DF2": -13.2, "RPBE": -20.0, "ωB97M-V on a cluster": -15.2}, "spread_in_decades": 4.2}, {"celsius": 250, "log10_per_second": {"r²SCAN+rVV10": -7.0, "CCSD(T) on a cluster": -9.1, "HSE06-D3(BJ)": -7.0, "rev-vdW-DF2": -6.7, "RPBE": -10.6, "ωB97M-V on a cluster": -7.9}, "spread_in_decades": 2.4}, {"celsius": 600, "log10_per_second": {"r²SCAN+rVV10": -3.3, "CCSD(T) on a cluster": -4.6, "HSE06-D3(BJ)": -3.4, "rev-vdW-DF2": -3.2, "RPBE": -5.5, "ωB97M-V on a cluster": -3.9}, "spread_in_decades": 1.4}]}, {"of": "From the path's start over the saddle. The molecule can desorb instead, so this doesn't rank gases by how readily they react.", "rates": [{"celsius": 25, "log10_per_second": {"r²SCAN+rVV10": -9.7, "CCSD(T) on a cluster": -13.4, "HSE06-D3(BJ)": -10.0, "rev-vdW-DF2": -8.8, "RPBE": null, "ωB97M-V on a cluster": -11.4}, "spread_in_decades": 4.6}, {"celsius": 250, "log10_per_second": {"r²SCAN+rVV10": -0.5, "CCSD(T) on a cluster": -2.6, "HSE06-D3(BJ)": -0.7, "rev-vdW-DF2": 0.0, "RPBE": null, "ωB97M-V on a cluster": -1.5}, "spread_in_decades": 2.6}, {"celsius": 600, "log10_per_second": {"r²SCAN+rVV10": 4.3, "CCSD(T) on a cluster": 3.1, "HSE06-D3(BJ)": 4.2, "rev-vdW-DF2": 4.6, "RPBE": null, "ωB97M-V on a cluster": 3.7}, "spread_in_decades": 1.5}]}, {"of": "Backwards from the path's end over the saddle. The molecule can desorb instead, so this doesn't rank gases by how readily they react.", "rates": [{"celsius": 25, "log10_per_second": {"r²SCAN+rVV10": 1.5, "CCSD(T) on a cluster": -1.2, "HSE06-D3(BJ)": 0.4, "rev-vdW-DF2": 1.3, "RPBE": null, "ωB97M-V on a cluster": -0.5}, "spread_in_decades": 2.7}, {"celsius": 250, "log10_per_second": {"r²SCAN+rVV10": 6.0, "CCSD(T) on a cluster": 4.5, "HSE06-D3(BJ)": 5.4, "rev-vdW-DF2": 5.8, "RPBE": null, "ωB97M-V on a cluster": 4.8}, "spread_in_decades": 1.5}, {"celsius": 600, "log10_per_second": {"r²SCAN+rVV10": 8.3, "CCSD(T) on a cluster": 7.4, "HSE06-D3(BJ)": 8.0, "rev-vdW-DF2": 8.3, "RPBE": null, "ωB97M-V on a cluster": 7.6}, "spread_in_decades": 0.9}]}]}, "states": {"about": "All of these are r²SCAN+rVV10's, unless a key names another method. An atom's number is its place in the cell, and a bonded neighbour is any atom within about 1.3 times the sum of the covalent radii, which at a saddle can be a mere contact. Energies count from the surface before the step, with any arriving gas far away. An imaginary wavenumber is from DFT's curvature along a direction that the optimiser's model gave, so its size is roughly a lower limit. Stiff vibrations are the harmonic ones above 1300 cm⁻¹, of the atoms around the reacting bonds alone. A slab's gap and edges are those of the whole thin slab at its k-points, surface states and underside included, so they aren't the material's own. Where a molecule has no bound empty level, its LUMO is a state of its box. The dipole is the whole cell's, and is positive where its positive end is on top. Bader's charges are from VASP's smooth valence density, in basins that critic2 found, and in tests lay up to 0.23 e from those of our DFT code (about 6% of Si's, and 10% of H's). ", "in_order": [{"state": "the surface before the step", "is": "a minimum", "lengths_Å": {"Si74–O78": 1.6}, "bonded_neighbours_Å": {"Si74": "F100 1.56, F103 1.57, F101 1.57, O78 1.60", "O78": "Si74 1.60, Si71 1.63"}, "bader_charges_e": {"Si74": 3.28, "O78": -1.62}, "gap_eV": {"r²SCAN+rVV10": 6.43, "HSE06-D3(BJ)": 7.52}, "band_edges_from_the_vacuum_eV": {"r²SCAN+rVV10": {"highest_filled": -8.19, "lowest_empty": -1.76}, "HSE06-D3(BJ)": {"highest_filled": -9.15, "lowest_empty": -1.62}}, "dipole_e_Å": -0.34, "angles_deg": {"Si74–O78–Si71": 142}}, {"state": "the arriving gas", "is": "a molecule of HBr", "lengths_Å": {"Br105–H106": 1.42}, "stiff_vibrations_per_cm": [2650], "bonded_neighbours_Å": {"Br105": "H106 1.42", "H106": "Br105 1.42"}, "bader_charges_e": {"Br105": -0.13, "H106": 0.13}, "homo_lumo_gap_eV": {"r²SCAN+rVV10": 6.77, "HSE06-D3(BJ)": 7.31}}, {"state": "the path's start", "is": "a minimum", "energy_eV": -0.39, "lengths_Å": {"Si74–Br105": 3.92, "O78–H106": 4.07, "Br105–H106": 1.44, "Si74–O78": 1.6}, "stiff_vibrations_per_cm": [2388], "bonded_neighbours_Å": {"Si74": "F100 1.56, F101 1.57, F103 1.57, O78 1.60", "O78": "Si74 1.60, Si71 1.63", "Br105": "H106 1.44", "H106": "Br105 1.44"}, "bader_charges_e": {"Si74": 3.28, "O78": -1.63, "Br105": -0.22, "H106": 0.22, "sum over the atoms from the gas": 0.01}, "gap_eV": {"r²SCAN+rVV10": 6.08, "HSE06-D3(BJ)": 6.85}, "dipole_e_Å": -0.49}, {"state": "the saddle", "is": "a saddle", "energy_eV": 0.85, "lengths_Å": {"Si74–Br105": 2.76, "O78–H106": 1.05, "Br105–H106": 1.93, "Si74–O78": 1.72}, "angles_deg": {"H106–Br105–Si74": 52, "O78–Si74–Br105": 73, "Br105–H106–O78": 135, "Si74–O78–H106": 101}, "stiff_vibrations_per_cm": [2358], "bonded_neighbours_Å": {"Si74": "F100 1.56, F101 1.57, F103 1.60, O78 1.72, Br105 2.76", "O78": "H106 1.05, Si71 1.71, Si74 1.72", "Br105": "Si74 2.76", "H106": "O78 1.05"}, "bader_charges_e": {"Si74": 3.23, "O78": -1.56, "Br105": -0.62, "H106": 0.64}, "gap_eV": {"r²SCAN+rVV10": 5.22, "HSE06-D3(BJ)": 5.95}, "dipole_e_Å": -0.74}, {"state": "the path's end", "is": "a minimum", "energy_eV": 0.18, "lengths_Å": {"Si74–Br105": 2.15, "O78–H106": 0.98, "Br105–H106": 3.19, "Si74–O78": 2.9}, "stiff_vibrations_per_cm": [3436], "bonded_neighbours_Å": {"Si74": "F101 1.57, F100 1.57, F103 1.58, Br105 2.15", "O78": "H106 0.98, Si71 1.61", "Br105": "Si74 2.15", "H106": "O78 0.98"}, "bader_charges_e": {"Si74": 3.15, "O78": -1.5, "Br105": -0.66, "H106": 0.69}, "gap_eV": {"r²SCAN+rVV10": 6.34, "HSE06-D3(BJ)": 7.21}, "dipole_e_Å": -0.31}, {"state": "the surface after the step", "is": "a minimum", "lengths_Å": {"O78–H106": 0.98}, "stiff_vibrations_per_cm": [3504], "bonded_neighbours_Å": {"O78": "H106 0.98, Si71 1.61", "H106": "O78 0.98"}, "bader_charges_e": {"O78": -1.53, "H106": 0.72}, "gap_eV": {"r²SCAN+rVV10": 6.25, "HSE06-D3(BJ)": 7.34}, "band_edges_from_the_vacuum_eV": {"r²SCAN+rVV10": {"highest_filled": -7.96, "lowest_empty": -1.71}, "HSE06-D3(BJ)": {"highest_filled": -8.91, "lowest_empty": -1.58}}, "dipole_e_Å": -0.29}, {"state": "the leaving gas", "is": "a molecule of SiBrF₃", "lengths_Å": {"Si74–Br105": 2.16}, "bonded_neighbours_Å": {"Si74": "F100 1.57, F101 1.57, F103 1.57, Br105 2.16", "Br105": "Si74 2.16"}, "bader_charges_e": {"Si74": 3.16, "Br105": -0.68}, "homo_lumo_gap_eV": {"r²SCAN+rVV10": 7.65, "HSE06-D3(BJ)": 8.15}}]}, "structures": {"about": "Positions in Å of the reacting groups and the atoms that hold them, with the vacuum along +z. The minima and saddles are r²SCAN+rVV10's. The slab is periodic in its plane, so two bonded atoms may be printed a cell apart.", "the path's start": "Si71 10.73 0.32 14.55; Si74 8.84 0.87 16.88; O78 9.45 0.21 15.55; F100 7.76 -0.06 17.51; F101 9.98 1.06 17.95; F103 8.26 2.31 16.65; Br105 11.55 -1.88 17.59; H106 11.82 -2.91 16.63", "the saddle": "Si71 10.91 0.35 14.46; Si74 9.35 1.15 17.08; O78 9.75 0.19 15.71; F100 7.90 1.41 17.58; F101 10.47 1.10 18.17; F103 9.67 2.53 16.34; Br105 8.83 -1.48 17.73; H106 9.53 -0.77 16.07", "the path's end": "Si71 10.70 0.34 14.60; Si74 9.48 1.87 18.13; O78 9.52 0.29 15.69; F100 9.60 2.81 19.38; F101 10.82 1.06 18.06; F103 9.39 2.85 16.89; Br105 7.72 0.65 18.37; H106 8.77 -0.32 15.52"}, "notes_on_the_results": {"doubts": ["Another proposed path, which might be lower, came to nothing in DFT. The path has a hump, at which no saddle was found."]}, "run_times": ["search for the lowest product with the learned potential PET-MAD and D3(BJ), 3 runs (102 to 106 atoms): 634 to 767 s each on 16 vCPUs (AMD EPYC).", "relaxations with the learned potential PET-MAD and D3(BJ) (104 atoms): 685 s on 8 vCPUs (Intel Xeon).", "search for the step's paths with the learned potential PET-MAD and D3(BJ) (106 atoms): 5,653 s on 16 vCPUs (AMD EPYC).", "starts for a second search with the learned potential PET-MAD and D3(BJ) (106 atoms): 602 s on 8 vCPUs (Intel Xeon).", "searches for saddles and their ends with a learned potential, and not DFT (106 atoms): 33 s on one shared H100.", "single points on a second search's paths with the learned potential PET-MAD and D3(BJ) (106 atoms): 85 s on 4 vCPUs (AMD EPYC).", "first guesses at the step's saddles with the learned potential PET-MAD and D3(BJ) (106 atoms): 441 s on 16 vCPUs (AMD EPYC).", "relaxations with a learned potential, and not DFT (101 atoms): 79 s on one shared H100.", "checks of the proposed structures with the learned potential PET-MAD and D3(BJ) (106 atoms): 67 s on 8 vCPUs (AMD EPYC).", "single points of a molecule or a capped cluster in HSE06-D3(BJ), ωB97M-V, r²SCAN+rVV10, in a triple-zeta basis, in PySCF, 7 runs (2 to 11 atoms): 10 to 74 s each on 8 vCPUs (AMD EPYC, Intel Xeon).", "CCSD(T) of a molecule or a capped cluster in a triple-zeta basis, with MP2 in a quadruple-zeta one, in PySCF, 4 runs (2 to 9 atoms): 9 to 114 s each on 8 vCPUs (AMD EPYC, Intel Xeon).", "CCSD(T) of a molecule or a capped cluster in a triple-zeta basis, with MP2 in a quadruple-zeta one, in PySCF, 3 runs (11 atoms): 185 to 293 s each on 16 vCPUs (AMD EPYC)."]}